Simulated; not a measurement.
{"fragment": "C2H2", "formula": "C2H2", "face": "NiAl(110)", "about": "Part of a network of reactions for the thermal atomic layer deposition of NiAl on itself. The slab was cut from the crystal at rev-vdW-DF2's lattice (a = 2.881 Å), and is 6.2 Å thick, with its lowest 50% of atoms held and Al and Ni outermost. In rev-vdW-DF2 it had the lowest surface energy of 8 endings of 5 low-index faces that aren't polar, each in its smallest cell, at chemical potentials midway between those of the film's equilibria with its two neighbouring solids. In rev-vdW-DF2's tests of this slab with Cl, CO and an adatom, a finer k-mesh than the energies' moved an energy of adsorption by up to 0.02 eV (1.2%), a wider cell (where the site was the same) by 0.01 eV (1.1%), and more held layers by 0.04 eV (2.9%), where the percentages are of those energies' mean size.", "method": "Plane-wave PAW DFT. rev-vdW-DF2 made the structures and vibrations, from starts that learned potentials proposed, and r²SCAN+rVV10, optB88-vdW and RPBE are single points on those structures. optB88-vdW is close kin to rev-vdW-DF2, so their agreement shows little, and RPBE has no dispersion, so it binds large fragments too weakly. A star marks what is adsorbed. Each fragment is alone in its cell on a clean face, where a film that grows is crowded and rough. Energies are electronic, with no zero-point energy unless they say so. The slab is Al32Ni32, with its lowest 32 atoms held, in a cell of 0.94 nm² by 22.5 Å, with a dipole correction. Its k-mesh is 2×2 shifted for structures and 3×3 for energies, which are extrapolated from a Gaussian smearing of 0.2 eV. Each energy had a search for lower electronic states. rev-vdW-DF2's also tested for a magnet, and the other methods have spin only where it found one. Free molecules and solids were relaxed in rev-vdW-DF2 too, in cells and meshes of their own, and each method has one cutoff for them and the slab. Atoms count as bonded within 1.22 times the sum of their covalent radii plus 0.1 Å, and hollows of different stacking aren't told apart. Wavenumbers are with the slab held still, so by the reduced mass the stretch of a bond to one of its atoms is too low, by up to about half where that atom is much the lighter.", "search": "The learned potential PET-MAD relaxed 40 starts, which were made by docking it at random sites. It then tried 16 changes to the lowest. Another learned potential relaxed 96 more starts. DFT relaxed 3 of the proposed structures.", "known_errors": ["Against 9 binding energies of H, O and small molecules on Ru, Rh and Ir, derived from measurements, the mean absolute error was 0.33 eV (29% of the mean size) in rev-vdW-DF2, 0.49 (43%) in r²SCAN+rVV10, 0.33 (29%) in optB88-vdW and 0.29 (25%) in RPBE. In rev-vdW-DF2, all of them were too strong. RPBE's error is mostly that of NH₃ and two alkanes, which it binds too weakly or not at all. In rev-vdW-DF2, 7 differences between them of over 0.2 eV (0.61 on average) were 25% off, and 100% had the right sign. So rev-vdW-DF2 missed our pass mark (0.2 eV and 25%, with differences under 50% off and 85% right in sign). Trends between faces are barely tested. No measured case had a halogen, a precursor or a large ligand, or was on Mo or a compound.", "A random 75 early fragments were searched again, about three times as hard and from another seed. In rev-vdW-DF2 that found a state over 0.1 eV lower (3% of a mean formation energy) in 6 of them, by at most 0.8 eV. The larger ones among them had had about 50 to 65 starts on PET-MAD, where later ones have 112."], "adsorption_energy_eV": {"reaction": "C2H2(g) → C2H2*", "rev-vdW-DF2": -2.15, "r²SCAN+rVV10": -2.46, "optB88-vdW": -2.06, "RPBE": -1.46, "range": "1.00 eV, 49% of their mean size (0.40 eV without RPBE)", "signs": "agree"}, "formation_energy_eV": {"reaction": "2 CH4(g) → C2H2* + 3 H2(g)", "rev-vdW-DF2": 2.35, "r²SCAN+rVV10": 2.45, "optB88-vdW": 2.37, "RPBE": 3.07, "range": "0.72 eV, 28% of their mean size (0.10 eV without RPBE)", "signs": "agree"}, "desorption": {"about": "Whole, by detailed balance with an ideal gas, assuming that every collision sticks with no barrier, on 15 sites a nm². It may react sooner. The adsorbate's atoms vibrate harmonically on a rigid slab, with imaginary modes and those under 50 cm⁻¹ raised to that, which understates the entropy of what is loosely bound.", "°C": [200, 300, 400], "rev-vdW-DF2_zero_point_change_on_adsorbing_eV": 0.08, "free_energy_of_adsorption_at_10_Pa_eV": {"rev-vdW-DF2": [-0.89, -0.63, -0.37], "r²SCAN+rVV10": [-1.2, -0.94, -0.68], "optB88-vdW": [-0.8, -0.54, -0.28], "RPBE": [-0.2, 0.06, 0.31]}, "log10_rate_constant_per_s": {"rev-vdW-DF2": [-5.3, -1.4, 1.3], "r²SCAN+rVV10": [-8.5, -4.1, -1.0], "optB88-vdW": [-4.3, -0.6, 2.0], "RPBE": [2.0, 4.7, 6.5], "range": [10.5, 8.8, 7.5], "range_without_RPBE": [4.2, 3.5, 3.0]}}, "in_rev-vdW-DF2": {"bonded": "C to 1 Al and 2 Ni (×2)", "bonds_to_the_slab_Å": {"C1–Al(s)": [2.02], "C1–Ni(s)": [2.1, 2.1], "C3–Al(s)": [2.02], "C3–Ni(s)": [2.1, 2.1]}, "own_bonds_Å": {"C1–H2": 1.1, "C1–C3": 1.4, "C3–H4": 1.1}, "bader_charge_e": -1.5, "bader_charges_e": {"C1": -0.8, "H2": 0.05, "C3": -0.8, "H4": 0.05}, "work_function_eV": {"clean": 4.89, "with_it": 4.57}, "d_band_centre_of_the_bonded_atoms_when_clean_eV": -1.53, "largest_move_of_a_slab_atom_Å": 0.28, "wavenumbers_cm-1": "287 292 315 413 477 749 906 1002 1172 1243 2939 2956", "poses_and_their_eV_above_it_on_the_structures_mesh": [["C to 1 Al and 2 Ni (×2)", 0.0], ["C to 2 Al and 1 Ni (×2)", 0.12], ["C to 2 Al and 1 Ni; C to 1 Al and 2 Ni", 0.37]], "structure_Å": "C1 0.00 0.00 1.34; H2 0.41 -0.29 2.32; C3 -1.15 0.81 1.34; H4 -1.56 1.10 2.32; Al(s) 1.18 -0.83 -0.06; Ni(s) 0.31 1.66 0.09; Ni(s) -1.46 -0.84 0.09; Al(s) -2.33 1.65 -0.06"}, "run_times": ["a search for a fragment's poses with the learned potential PET-MAD (68 atoms): 82 s on 16 vCPUs (AMD EPYC).", "relaxations with a learned potential, and not DFT (68 atoms): 11 s on one shared H100.", "rev-vdW-DF2 relaxation of a slab, 4 runs (64 to 68 atoms): 23 to 28 s each on 16 vCPUs (AMD EPYC).", "rev-vdW-DF2 single point on a slab, with a search for lower electronic states, 3 runs (64 to 68 atoms): 11 to 148 s each on 16 vCPUs (AMD EPYC).", "r²SCAN+rVV10 single point on a slab, with a search for lower electronic states, 2 runs (64 to 68 atoms): 71 to 99 s each on 16 vCPUs (AMD EPYC).", "optB88-vdW single point on a slab, with a search for lower electronic states, 2 runs (64 to 68 atoms): 18 to 27 s each on 16 vCPUs (AMD EPYC).", "RPBE single point on a slab, with a search for lower electronic states, 2 runs (64 to 68 atoms): 17 to 23 s each on 16 vCPUs (AMD EPYC).", "rev-vdW-DF2 force constants of an adsorbate by finite differences in the DFT code (68 atoms): 225 s on 16 vCPUs (AMD EPYC)."]}